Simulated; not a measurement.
{"formula": "Sc3Hf2TiN6", "space_group": "C2/m", "property": "optical response and colour of a metal", "method": {"name": "r²SCAN", "program": "dft", "known_error": "In our tests on 21 metals, its reflectance near 633 nm missed the measured one by 4 percentage points in the median, but by 19 to 28 in copper, TiN and AuAl₂, and in an earlier test by 38 in VN."}, "notes": ["The spectrum is that of independent particles, without local fields or spin–orbit coupling. The free electrons' damping isn't calculated, but taken as 0.1 eV. The transitions between bands are smeared by 0.1 eV, and their lifetimes, which would smooth peaks and dips, are left out.", "A reflectance is a flat surface's at normal incidence, and the colour is that of its mirror reflection in daylight. They and ε are means over polarisations. The film is free-standing and has that mean ε, and the sunlight is AM1.5G. The sphere is far smaller than the wavelength, and a value for a range is a mean over photon energy. The dip is the lowest clear local minimum from 390 to 750 nm, and its place is only rough.", "The lowest plasmon is taken as the first energy at which ε₁ rises through zero with an ε₂ under 2, or under 5 if that zero is sharp. The strongest peak of energy loss can lie far higher."], "values": {"unscreened_plasma_energy_of_free_electrons_eV": 5.09, "least_unscreened_plasma_energy_over_polarisations_eV": 4.57, "polarisation_of_plasmon_and_onset": "in the direction in which the crystal conducts best", "lowest_plasmon_eV": 2.34, "interband_onset_eV": null, "width_of_clear_window_above_plasmon_eV": 0.24, "reflectance_percent": {"450 nm": 14, "550 nm": 43, "633 nm": 72, "650 nm": 74}, "permittivity_at_633_nm": {"ε1": -4.6, "ε2": 2.2}, "dip_in_reflectance": {"wavelength_nm": 500, "reflectance_percent": 5}, "interband_ε2": {"0.5 eV": 55, "0.75 eV": 31, "1 eV": 14, "1.25 eV": 7.0, "1.5 eV": 4.5, "2 eV": 1.8, "3 eV": 2.5, "5 eV": 5.7}, "plasmonic_quality_−ε1/ε2_at_633_nm": 2.0, "colour_CIELAB": {"L*": 71, "a*": 26, "b*": 50, "C*": 57}, "sunlight_absorbed_by_an_opaque_piece_percent": 37, "daylight_through_a_10_nm_film_percent": 83, "width_of_hyperbolic_range_eV": 0.0, "absorption_of_a_small_sphere_in_water_um2_per_um3": {"400 to 700 nm": 37, "700 to 1350 nm": 6.7}, "mean_interband_ε2_from_800_to_2500_nm": 19}, "structure": {"cell": {"a": 13.788, "b": 3.154, "c": 6.317, "beta": 103.55}, "sites": [["Sc", "2a", 0, 0, 0], ["Sc", "4i", 0.3362, 0, 0.6649], ["Hf", "4i", 0.3365, 0, 0.173], ["Ti", "2c", 0, 0, 0.5], ["N", "4i", 0.1643, 0, 0.5844], ["N", "4i", 0.1676, 0, 0.0794], ["N", "4i", 0.4993, 0, 0.2564]], "relaxed_in": "r²SCAN", "starting_structure": "a calculated one from the Alexandria database"}, "ground_state": {"method": "r²SCAN", "program": "dft", "energy_above_hull_meV_per_atom": 18, "magnetic_order": "none"}, "notes_on_the_results": {"notes": ["The free electrons' plasma energy is 5.09 eV (5.6 along b, 5.0 at 17° from a and 4.6 at 31° from c). The plasmon is given for light polarised in the direction in which the crystal conducts best. With the transitions between bands, the lowest plasmon lies at 2.34 eV, where that polarisation's ε₁ rises through zero and ε₂, with the free electrons' part, is 0.95.", "For light polarised in the direction in which the crystal conducts best, the ε₂ of the transitions between bands is already over 1 at 0.3 eV, the lowest energy that is looked at, so no onset is given. But it falls under 1 higher up. Counting only energies below 5 eV, it stays there longest from 2.11 eV, and that stretch ends at 2.57 eV. It stays under 1 from the plasmon up to 2.57 eV, which is a clear window of 0.24 eV.", "At 633 nm, by axis, ε is −5.0 + 2.1i at 37° from c, −4.6 + 3.0i at 24° from a and −4.1 + 1.7i along b. Depending on the polarisation, the reflectance runs from 65 to 77%, a contrast of 12 points.", "Between 0.5 and 5 eV, a small sphere of it in water absorbs with its most prominent peak at 2.05 eV, where its cross-section for each volume is 118 μm² per μm³ and ε is −3.6 + 1.6i for the polarisation that absorbs most. The sphere's plasmon needs ε₁ near −3.5 and a small ε₂."]}, "run_times": {"this_property": ["r²SCAN single point with independent-particle optics (12 atoms, 525 k-points, 140 bands, k·p interpolation between the k-points): 55 s on 16 vCPUs (AMD EPYC)."]}}